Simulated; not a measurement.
{"formula": "Ag2CuAlTe4", "space_group": "I-4", "property": "orbital make-up of the electronic states", "method": {"name": "r²SCAN+rVV10, with Löwdin's projections of the states", "program": "our DFT code", "known_error": "In our tests on 61 crystals, our DFT code and VASP agreed within 0.05 eV on a centre and 1 point on a share nine times in ten, but another choice of orbitals often changes a share by 10 to 60% of itself, and typically moves a centre by 0.1 eV, or by 0.3 for an early metal's d and 0.7 for a metal's p."}, "notes": ["Our DFT code projects the states on free atoms' orbitals, made orthogonal by Löwdin's method, and our own script averages over energy, so counts and shares are approximate.", "A shell's centre is the mean energy of the middle 80% of its filled states, over all its element's atoms, and its marks are the means around their 10% and 90% points. Its count includes its share of the bonds, so a formally empty shell has one too.", "Energies are from the Fermi level, and states are counted down to −12 eV, or −17 for Al 3p, Te 5s and Te 5p. A shell may have gaps between its marks, so its centre is a mean and needn't be a level. Weight in a distant band can pull a mark far out, and the centre too.", "Densities of states are of both spins, and are converged to about 5%, except beside narrow peaks and in dips. Those at the Fermi level are averaged over about 0.1 eV, so beside a steep edge they take in its tail.", "The rest of the states lies in shells that aren't named, such as most elements' outer s, or in no orbital, as between the atoms. Most metals' empty p shells aren't projected on, so their neighbours' counts and shares take in part of that weight.", "These states are calculated without spin–orbit coupling, which would split Te 5p."], "caution": "The crystal's structure or ground state is in some doubt; see the notes after the results.", "values": {"filled_shells": {"Ag 4d": {"electrons_per_atom": 9.8, "centre_eV": -4.14, "lower_mark_eV": -4.8, "upper_mark_eV": -2.4}, "Cu 3d": {"electrons_per_atom": 9.7, "centre_eV": -2.57, "lower_mark_eV": -3.5, "upper_mark_eV": -1.2}, "Al 3p": {"electrons_per_atom": 1.9, "centre_eV": null, "lower_mark_eV": null, "upper_mark_eV": -1.3}, "Te 5s": {"electrons_per_atom": 1.8, "centre_eV": -11.24, "lower_mark_eV": -11.8, "upper_mark_eV": -7.5}, "Te 5p": {"electrons_per_atom": 4.5, "centre_eV": -2.63, "lower_mark_eV": -4.9, "upper_mark_eV": -0.5}}, "states_at_the_fermi_level_per_eV_per_atom": 0.77, "mean_states_per_eV_per_atom_in_ranges_from_the_fermi_level": {"−1.5 to 0 eV": 0.76, "−0.3 to 0 eV": 0.61, "0 to 0.3 eV": 0.63, "0 to 1.5 eV": 0.17}, "shares_at_the_fermi_level_percent": {"Te 5p": 74, "Cu 3d": 10, "Ag 4d": 10, "Al 3p": 1, "Te 5s": 1, "the rest": 4}, "states_at_the_fermi_level_per_eV_per_atom_of_its_element": {"Ag 4d": 0.31, "Cu 3d": 0.63, "Al 3p": 0.075, "Te 5s": 0.01, "Te 5p": 1.13}}, "structure": {"cell": {"a": 6.19, "c": 12.008}, "sites": [["Ag", "2a", 0, 0, 0], ["Ag", "2c", 0, 0.5, 0.25], ["Cu", "2b", 0, 0, 0.5], ["Al", "2d", 0, 0.5, 0.75], ["Te", "8g", 0.2284, 0.2438, 0.622]], "relaxed_in": "r²SCAN+rVV10", "starting_structure": "a calculated one from the Alexandria database"}, "ground_state": {"method": "r²SCAN+rVV10", "program": "our DFT code", "energy_above_hull_meV_per_atom": 63, "magnetic_order": "none"}, "notes_on_the_results": {"notes": ["Part of Al 3p lies far down, among the s bands, which pull its lower mark down to −11.2 eV, and can pull its centre too, which comes out at −4.94 eV, so neither is given as a value.", "Within 1.5 eV of the Fermi level the density of states, per eV and atom and averaged over about 0.1 eV, is highest (1.03) at the lower end of that range. Within 1.5 eV of the Fermi level it is lowest (0.000) at the upper end of that range.", "The remaining notes are on the crystal's structure and ground state.", "Spin–orbit coupling takes the ground state's density of states at the Fermi level from 0.77 to 0.61 per eV per atom. So large a change may come from a sharp peak, and is then unreliable."]}, "run_times": {"this_property": ["Our DFT code, r²SCAN+rVV10 single point with density of states (8 atoms, 7×7×7 k-mesh, 12×12×12 k-mesh for the density of states): 52 s on 16 vCPUs (AMD EPYC)."]}}